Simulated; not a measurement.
{"formula": "Al", "space_group": "Fm-3m", "property": "dilute substitutional solute", "of": {"solute": "Ru"}, "method": {"name": "r²SCAN supercell, relaxed in a fixed cell and corrected for its strain", "program": "dft", "known_error": "In pure non-magnetic metals, plain r²SCAN missed 22 measured heats of solution by 0.13 eV on average and up to 0.5, 32 changes of volume by 0.6 Å³ and up to 3.8, with transition metals' the worst, and 18 bindings with a vacancy by 0.07 eV and up to 0.2, and all three heats at saturation were 0.3 to 0.7 eV too high."}, "notes": ["One atom of Ru took the place of one of Al in a supercell of 48 atoms that repeats every 9.8 Å, and the atoms were relaxed in the fixed cell.", "No site between the atoms was calculated. Each relaxation kept its starting symmetry, so a lower form with less would have been missed. Zero-point motion and the entropy of vibrations are left out."], "caution": "The crystal's structure or ground state is in some doubt; see the notes after the results.", "values": {"replaces": "Al", "heat_of_solution_from_its_element_eV": -1.73, "heat_of_solution_at_saturation_eV": 0.69, "change_of_volume_Å3_per_solute_atom": -7.5, "strongest_binding_with_a_neighbouring_vacancy_eV": -0.09}, "structure": {"cell": {"a": 3.993}, "sites": [["Al", "4a", 0, 0, 0]], "relaxed_in": "r²SCAN", "starting_structure": "a measured one from the Crystallography Open Database"}, "ground_state": {"method": "r²SCAN", "program": "dft", "energy_above_hull_meV_per_atom": 0, "magnetic_order": "none"}, "notes_on_the_results": {"notes": ["Its heat of solution is −1.73 eV, counted from hcp Ru (space group P6_3/mmc), so dissolving it gives off heat. At saturation the heat is 0.69 eV, with a chemical potential, counted from the element at 0 K, of −2.42 eV for Ru, in equilibrium with solid RuAl₆ from the Materials Project. The higher that is, the less dissolves.", "Relaxing moves the nearest atoms: 12 Al by 0.07 Å inwards on average. By the cell's stress and the host's bulk modulus, each atom of Ru would shrink the crystal by 7.5 Å³, or 47% of a mean atom's volume. For the fixed cell's strain, 0.01 eV has been taken off its energy there. The Ru has next to no moment.", "Its binding energy with a vacancy of Al at 2.82 Å is −0.09 eV, so they repel. There the Ru moves 0.15 Å away from the empty site. That is counted from the solute and the vacancy in cells of their own, with every cell corrected for its strain.", "The remaining notes are on the crystal's structure and ground state.", "Learned potentials relaxed some other structures of this formula and put them higher, and DFT didn't calculate them, so one may still be lower."]}, "run_times": {"this_property": ["Choice of a supercell: 5 s on 16 vCPUs (Intel Xeon).", "r²SCAN single point, 3 runs (1 atom, 10,080 k-points): 21 to 46 s each on 4 vCPUs (Intel Xeon), summing to 1.8 min.", "r²SCAN single point, 5 runs: from 20 s (48 atoms, 3×3×3 k-mesh, spin-polarised) to 84 s (47 atoms, 210 k-points) on 16 vCPUs, summing to 4.3 min.", "r²SCAN relaxation in a fixed cell, 6 runs (3×3×3 k-mesh): from 11 s (48 atoms, 3 steps) to 29 s (47 atoms, 5 steps) on 16 vCPUs, summing to 1.8 min.", "Together these used 1.8 vCPU-hours.", "Its runs, timed or not, include those on the perfect crystal, but not any shared ones behind its elements' energies and its competing phases."]}}